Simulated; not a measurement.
{"formula": "C4H7InO5", "space_group": "Cmcm", "property": "lattice thermal conductivity", "of": {"temperature_K": 300}, "method": {"name": "harmonic phonons by finite displacements in r²SCAN+rVV10", "program": "Our DFT code for the forces and phonopy 4.13 for the interpolation, with our own scripts for the force constants and sums", "known_error": "In our tests of r²SCAN, 11 of 136 crystals with a measured structure had an imaginary mode, and in 7 crystals whose lowest mode was at 20i to 73i cm⁻¹, VASP's lay within 9 cm⁻¹ of it."}, "notes": ["Wavevectors q are in the reciprocal axes of the conventional cell.", "The remaining notes are on the crystal's structure and ground state.", "The gap in r²SCAN+rVV10 is typically 20 to 30% too narrow, by our tests."], "caution": "Some of these results are doubtful; see the notes after them.", "structure": {"cell": {"a": 14.525, "b": 6.527, "c": 7.29}, "sites": [["In", "4a", 0, 0, 0], ["H", "4c", 0, 0.3067, 0.25], ["H", "8g", 0.1811, 0.4272, 0.25], ["H", "16h", 0.2542, 0.4045, 0.6272], ["C", "8g", 0.1355, 0.7337, 0.25], ["C", "8g", 0.2122, 0.5799, 0.25], ["O", "4c", 0, 0.1596, 0.25], ["O", "16h", 0.1056, 0.2088, 0.5955]], "relaxed_in": "r²SCAN+rVV10", "starting_structure": "a measured one from the Crystallography Open Database"}, "values": {"conductivity_W_per_m_K": null}, "ground_state": {"method": "r²SCAN+rVV10", "program": "our DFT code", "energy_above_hull_meV_per_atom": 113, "magnetic_order": "none"}, "notes_on_the_results": {"notes": ["No conductivity was calculated, since the Boltzmann equation needs every phonon to be real.", "There are imaginary modes at 6 of the 6 wavevectors that were calculated. The lowest calculated mode is 199i cm⁻¹ at q = (0, 0, 1/2). It has 74% of its kinetic energy on H and 22% on O, and moves the atoms mostly along a. H moves furthest. So the crystal would distort at 0 K, unless zero-point motion prevents it. Heat can make such a structure stable, which harmonic phonons can't show."]}, "run_times": {"this_property": ["Our DFT code, r²SCAN+rVV10 single point (34 atoms, 48 k-points): 21 s on 4 vCPUs (Intel Xeon).", "Our DFT code, r²SCAN+rVV10 single point, 133 runs: from 7 s (34 atoms, 48 k-points) to 25 s (68 atoms, 24 k-points) on 16 vCPUs (AMD EPYC), summing to 38 min.", "Our DFT code, r²SCAN DFPT permittivity and Born charges with their ground state (34 atoms, 36 k-points, further k-points of its own for the field's response): 13 s on 16 vCPUs (AMD EPYC).", "phonopy, phonon spectrum and thermal properties from given force constants (34 atoms): 15 s on 4 vCPUs (AMD EPYC).", "phonopy, phonon density of states from given force constants (34 atoms): 6 s on 4 vCPUs (AMD EPYC).", "Together these used 10 vCPU-hours."]}}